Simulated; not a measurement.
{"formula": "Ra2InNbO6", "space_group": "Fm-3m", "property": "refractive index and optical absorption", "method": {"name": "r²SCAN by independent particles, moved to HSE06's gap, without excitons, local fields, phonons or spin–orbit coupling", "program": "dft", "known_error": "In our tests on 54 crystals with direct gaps over 1.2 eV, it missed the refractive index measured below the gap by 3% on average, while Abbe numbers were about a quarter too high, and absorption near the edge was often only half the measured."}, "notes": ["The onsets share the error of HSE06's gap. In our tests on 35 oxides of early transition metals to which it gave over 4 eV, HSE06's gap was always wider than the measured one, mostly an edge of absorption, by 1.0 eV on average.", "The remaining notes are on the crystal's structure and ground state.", "Nearly all the compounds of Ra from which the hull is built are copies of like elements' compounds, so a missing competing phase is likelier than usual.", "In a wide-gap oxide of Ti, V, Nb, Ta, Mo or W, the gap in r²SCAN is typically 0 to 15% below the measured edge of absorption, by our tests."], "structure": {"cell": {"a": 8.398}, "sites": [["Ra", "8c", 0.25, 0.25, 0.25], ["In", "4a", 0, 0, 0], ["Nb", "4b", 0.5, 0.5, 0.5], ["O", "24e", 0.2613, 0, 0]], "relaxed_in": "r²SCAN", "starting_structure": "a guess, made by putting other elements into another crystal's structure, with its cell estimated from like compounds, by learned potentials and a fit to DFT's volumes"}, "values": {"refractive_index_at_long_wavelengths": 2.09, "electronic_permittivity": 4.39, "refractive_index_at_589_nm": 2.14, "abbe_number": 33, "onset_of_direct_absorption_at_1_per_μm_eV": 5.21, "onset_above_band_gap_eV": 0.14, "onset_of_direct_absorption_at_10_per_μm_eV": 5.44, "direct_absorption_at_589_nm_per_μm": 0, "efficiency_of_an_ideal_solar_cell_0.5_μm_thick_by_direct_absorption_percent": 0.0}, "ground_state": {"method": "r²SCAN", "program": "dft", "energy_above_hull_meV_per_atom": 0, "magnetic_order": "none"}, "notes_on_the_results": {"notes": ["Every transition is moved up by 1.08 eV, which makes the least direct gap 5.09 eV, as in HSE06. That is also its band gap, to within 0.02 eV.", "The transition across r²SCAN's least direct gap, at X, is forbidden or nearly so: its Kane energy 2|p|²/m is under 0.01 eV. The first transition at that point whose mean Kane energy is 1 eV or more lies 0.85 eV higher.", "Up to 12 eV, the mean ε₂, smoothed by 0.1 eV, has peaks of 8.6 at 6.4 eV and 5.0 at 9.8 eV."]}, "run_times": {"this_property": ["HSE06 single point (10 atoms, 4×4×4 k-mesh): 11 s on 16 vCPUs (Intel Xeon).", "r²SCAN single point with independent-particle optics, 2 runs (10 atoms, 5×5×5 k-mesh): 6 s (1 k-point for the optics, 34 empty bands) and 36 s (47 empty bands, k·p interpolation between the k-points) on 4 vCPUs (AMD EPYC).", "Together these used 5.7 vCPU-minutes."]}}